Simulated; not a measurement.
{"formula": "SrCuCrTe3", "space_group": "P2_1/m", "property": "effective masses", "method": {"name": "r²SCAN+rVV10 without spin–orbit coupling or phonons, as the bare bands' conductivity masses, averaged over each edge's carriers at 300 K", "program": "The DFT code and BoltzTraP2 26.3.1", "known_error": "We have no test on magnets, whose masses depend strongly on the functional."}, "notes": ["A carrier's mass is the harmonic mean over directions.", "The distance to the next band is the least at one k-point, among the states within 0.1 eV of the edge.", "The moments are held in their order, which a real crystal may have lost at 300 K. Another order, even of nearly the same energy, can halve or double a heavy mass.", "The remaining notes are on the crystal's structure and ground state.", "The ground state's band edges weren't searched for again with spin–orbit coupling, so its gap with that may be too wide. The ground state's two gaps alone don't show whether spin–orbit coupling has inverted the bands.", "r²SCAN+rVV10 can choose the wrong magnetic order, or give one to a crystal that really has none."], "caution": "Some of these results are doubtful; see the notes after them.", "values": {"electron_mass_mₑ": 2.0, "electron_masses_by_direction_mₑ": {"along b": 0.93, "along c": 2.7, "normal to the bc plane": 21}, "electron_density_of_states_mass_mₑ": 3.7, "effective_density_of_conduction_states_at_300_K_per_cm3": 1.8e+20, "distance_to_the_next_conduction_band_of_its_spin_eV": 0.0, "hole_mass_mₑ": 0.53, "hole_masses_by_direction_mₑ": {"along b": 0.2, "at 12° from the normal to the bc plane": 1.8, "at 12° from c": 11}, "hole_density_of_states_mass_mₑ": 1.2, "effective_density_of_valence_states_at_300_K_per_cm3": 3.2e+19, "distance_to_the_next_valence_band_of_its_spin_eV": 0.01}, "structure": {"cell": {"a": 8.383, "b": 4.172, "c": 9.373, "beta": 103.9}, "sites": [["Sr", "2e", 0.1892, 0.25, 0.2595], ["Cu", "2e", 0.0667, 0.25, 0.5746], ["Cr", "2e", 0.6668, 0.25, 0.1537], ["Te", "2e", 0.1199, 0.25, 0.869], ["Te", "2e", 0.5535, 0.25, 0.8537], ["Te", "2e", 0.748, 0.25, 0.4582]], "relaxed_in": "r²SCAN+rVV10", "starting_structure": "a calculated one from the Open Quantum Materials Database"}, "ground_state": {"method": "r²SCAN+rVV10", "program": "dft", "energy_above_hull_meV_per_atom": 61, "magnetic_order": "antiferromagnetic"}, "notes_on_the_results": {"notes": ["Spin–orbit coupling, which is left out, takes much of r²SCAN+rVV10's gap, so the real masses may be far from these, and even several times lighter.", "The gap of these bands, 0.15 eV, is well under HSE06's, 0.54, but HSE06 can overstate the gaps of such compounds, so either may be the nearer.", "The real crystal may be a metal, without these band edges.", "The magnetic cell is twice as large as the crystal's primitive cell. That folds the bands, so the next band can be the same one, brought from another wavevector.", "The remaining notes are on the crystal's structure and ground state.", "Calculated moments can open a gap as narrow as this crystal's in one that is really a metal, as r²SCAN's do in TaSe₂, though a real gap may also be wider."]}, "run_times": {"this_property": ["r²SCAN+rVV10 single point with band energies, 6 runs (24 atoms, 144 k-points, spin-polarised): from 94 s (bands at 30 k-points) to 7.6 min (bands at 320 k-points) on 16 vCPUs (AMD EPYC), summing to 29 min.", "BoltzTraP2, band interpolation and Boltzmann transport (24 atoms, 14 bands, 691 irreducible k-points): 14 s on 4 vCPUs (AMD EPYC).", "Together these used 7.8 vCPU-hours."]}}